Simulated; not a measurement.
{"molecule": "MoOBr4", "what": "The cross section and rate for the ionisation of tetrabromooxomolybdenum by electrons, with its polarisability, in the gas", "formula": "Br4MoO", "about": "Each species is calculated as one molecule in vacuum, in its lowest form found. Molecules are chosen to fill series, and some have never been made.", "series": ["The ions of MOBr4, in the gas", "The ions of Mo(O)X4, in the gas", "The ions of MoOBrₙ, in the gas"], "method": {"structure": "The lowest form found of the neutral, a singlet, from starts that the learned potential OrbMol-v2 proposed. It was relaxed in ωB97X-D3(BJ), in PySCF.", "cross_section": "The binary-encounter-Bethe (BEB) model of Kim and Rudd (Phys. Rev. A 50, 3954), a formula with no fitted constant, on the binding and kinetic energies of Hartree–Fock orbitals from PySCF 2.15.1. Those are in def2-TZVP. The level with the largest share (74%) of the orbital that ωB97X-D3(BJ)'s ion lacks is moved to ωB97M-V's vertical ionisation energy, as is any that lies above that, and the others keep Hartree–Fock's energies, which are often too deep. The rates depend strongly on those levels, so they're rougher than the peak. It's the total over all the ions that a collision gives, but leaves out excitation followed by autoionisation. Orbitals of like energies are listed together. Atoms beyond Ne have that basis uncontracted, and SBKJC core potentials, after Huo and Kim (Chem. Phys. Lett. 319, 576). Ionisation from those cores is left out.", "on_G₀W₀'s_levels": "The same sum, on ωB97X-D3(BJ)'s orbitals in that basis, with their binding energies from PySCF's G₀W₀ (density-fitted, by analytic continuation), and with no level moved. Each estimates a band of the photoelectron spectrum, without spin–orbit coupling, though beyond about 20 eV a real band often breaks up into satellites. Levels that DFT puts deeper than 40 eV only keep DFT's energies, and are marked so. A level's make-up is Löwdin's, in the free atoms' orbitals.", "dipole_and_polarisability": "ωB97M-V without its VV10 term, in PySCF, with all electrons in x2c-TZVPPall and diffuse functions. The polarisability is the electronic part alone, from the dipole in small static fields."}, "checks_against_measurements": ["On 1 measured peak cross section of a transition metal's compound, BEB on Hartree–Fock's levels is off by 0.30 Å² (2.0%), but that is too few to judge. BEB on G₀W₀'s levels is off by 9.7%.", "The rates, and the cross sections away from the peak, aren't checked.", "On 23 measured first photoelectron bands of transition metals' compounds (mostly closed shells), G₀W₀ is off by a mean of 0.25 eV (2.6%) and at most 0.7 eV, which passes the limit of 5% that was set beforehand. Their deeper levels aren't checked.", "On 16 measured polarisabilities (of hydrides, halides, three metallocenes and OsO4), ωB97M-V is off by a mean of 0.31 Å³ (3.6%), which passes the limit of 6% that was set beforehand, as do its trends. It had no case like this one, so this counts as unchecked."], "vertical_ionisation_energy_eV": {"ωB97M-V": 10.02, "PBE0-D3(BJ)": 9.62, "r²SCAN-D4": 9.43, "B2GP-PLYP-D3(BJ)": 9.8, "CCSD(T)": 9.77}, "Hartree–Fock_orbitals_[binding_eV,kinetic_eV,electrons]": [[10.6, 21.2, 2, "moved to the ionisation energy"], [11.4, 20.5, 6], [12.1, 21.1, 4], [12.9, 18.4, 2], [13.6, 22.3, 4], [14.5, 18.5, 2], [15.0, 21.2, 2], [15.6, 31.2, 2], [17.7, 52.6, 4], [18.3, 65.6, 2], [28.4, 14.6, 6], [29.1, 13.1, 2], [36.2, 84.7, 2], [56.7, 51.1, 4], [57.9, 50.1, 2], [88.7, 33.3, 2], [563.3, 794.7, 2]], "BEB_cross_section_Å²": {"12 eV": 0.534, "15 eV": 3.12, "20 eV": 8.06, "30 eV": 14.3, "50 eV": 18.9, "70 eV": 19.6, "100 eV": 18.7, "200 eV": 14.5, "500 eV": 8.38, "1000 eV": 5.04}, "its_peak": {"eV": 68, "Å²": 19.6}, "BEB_rate_coefficient_for_Maxwellian_electrons_m³_per_s": {"kT = 2 eV": {"value": 4.5e-16, "with_the_methods'_highest_and_lowest_ionisation_energies": [4.5e-16, 5.2e-16]}, "kT = 3 eV": {"value": 4.1e-15, "with_the_methods'_highest_and_lowest_ionisation_energies": [4.1e-15, 4.4e-15]}, "kT = 5 eV": {"value": 2.8e-14, "with_the_methods'_highest_and_lowest_ionisation_energies": [2.8e-14, 2.9e-14]}, "kT = 10 eV": {"value": 1.4e-13, "with_the_methods'_highest_and_lowest_ionisation_energies": [1.4e-13, 1.5e-13]}}, "on_G₀W₀'s_levels": {"G₀W₀_levels_[binding_eV,kinetic_eV,electrons,make-up]": [[9.8, 21.4, 2, "100% Br 4p"], [10.6, 20.7, 6, "97% Br 4p"], [11.1, 22.2, 4, "93% Br 4p"], [11.8, 19.6, 2, "92% Br 4p"], [12.4, 23.3, 4, "86% Br 4p"], [13.2, 21.2, 2, "67% Br 4p, 32% Mo 4d"], [13.6, 22.9, 2, "78% Br 4p"], [13.8, 31.5, 2, "50% Br 4p, 43% Mo 4d"], [15.4, 53.1, 4, "57% O 2p, 36% Mo 4d"], [15.5, 64.4, 2, "55% O 2p, 28% Mo 4d"], [24.1, 14.9, 6, "94% Br 4s"], [24.6, 13.3, 2, "82% Br 4s"], [29.7, 86.3, 2, "80% O 2s"], [50.3, 50.5, 6, "96% Mo 4p", "DFT's"], [77.5, 33.4, 2, "96% Mo 4s", "DFT's"], [526.3, 793.8, 2, "100% O 1s", "DFT's"]], "BEB_cross_section_Å²": {"10 eV": 0.0404, "12 eV": 1.27, "15 eV": 4.92, "20 eV": 10.8, "30 eV": 17.7, "50 eV": 22.5, "70 eV": 23.0, "100 eV": 21.8, "200 eV": 16.7, "500 eV": 9.51, "1000 eV": 5.7}, "its_peak": {"eV": 64, "Å²": 23.1}, "BEB_rate_coefficient_for_Maxwellian_electrons_m³_per_s": {"kT = 2 eV": 7.4e-16, "kT = 3 eV": 6.1e-15, "kT = 5 eV": 3.8e-14, "kT = 10 eV": 1.8e-13}, "agreement": "Its first level, at 9.76 eV, is 3% below ωB97M-V's vertical ionisation energy without its spin–orbit shift. Its peak is 18% above that on Hartree–Fock's levels, and its rate at kT = 3 eV is 50% above theirs."}, "in_ωB97M-V": {"dipole_moment_D": 0.14, "mean_polarisability_Å³": 21.5}, "atoms_in_ωB97X-D3(BJ)_Å": "Mo 0.000 0.000 0.000; O -1.097 -0.856 -0.843; Br 2.126 -1.005 -0.581; Br 0.617 1.806 -1.491; Br -1.318 1.637 1.205; Br 0.185 -1.186 2.104", "run_times": ["ωB97X-D3(BJ) relaxations of a neutral species, with its vibrations, and its single points in four functionals and with spin–orbit coupling, and its ions at that structure, its Hartree–Fock orbitals and its dipole in small fields, in PySCF (6 atoms): 1,462 s on 8 vCPUs (AMD EPYC).", "ωB97X-D3(BJ) single points of a neutral and its cation, with the neutral's Hartree–Fock orbitals and G0W0 levels, in PySCF (6 atoms): 228 s on 8 vCPUs (Intel Xeon)."]}